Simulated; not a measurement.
{"formula": "Sr2SnO4", "space_group": "I4/mmm", "property": "large polarons", "method": {"name": "r²SCAN, by Fröhlich's model and Feynman's solution of it, from the band masses, the Born charges and the vibrations at Γ", "program": "dft", "known_error": "In our tests on six simple semiconductors and halides, the electrons' coupling lay within 20% of the value that follows from measurements in five (listed by Devreese, arXiv:cond-mat/0004497) and was half of it in CuCl (whose measured phonon we took from memory), and holes, edges of d or f bands and compounds of Pb, Bi or Po weren't tested."}, "notes": ["Spin–orbit coupling is left out. Where the edge is made of the p, d or f levels of Sn, it can change a mass severalfold, and the other values change with the mass.", "Masses are in electron masses, at the polar phonons' energy from each band edge, and α is the Fröhlich coupling. The model leaves out short-range forces, which can trap a carrier whatever its α.", "Here k is in the reciprocal vectors of the cell that is given.", "The remaining notes are on the crystal's structure and ground state.", "The gap in r²SCAN is typically 20 to 30% too narrow, by our tests."], "caution": "Some of these results are doubtful; see the notes after them.", "values": {"electron_frohlich_coupling": 2.34, "electron_polaron_binding_meV": 123, "electron_polaron_mass_m_e": 0.58, "hole_frohlich_coupling": 5.16, "hole_polaron_binding_meV": 282, "hole_polaron_mass_m_e": null, "mean_longitudinal_polar_phonon_meV": 51}, "structure": {"cell": {"a": 4.057, "c": 12.623}, "sites": [["Sr", "4e", 0, 0, 0.3537], ["Sn", "2a", 0, 0, 0], ["O", "4c", 0, 0.5, 0], ["O", "4e", 0, 0, 0.1633]], "relaxed_in": "r²SCAN", "starting_structure": "a calculated one from the Materials Project"}, "ground_state": {"method": "r²SCAN", "program": "dft", "energy_above_hull_meV_per_atom": 6, "magnetic_order": "none"}, "notes_on_the_results": {"notes": ["ε∞ is 3.63 and ε₀ is 22.6, and 1/ε∞ − 1/ε₀, as a mean over directions, is 0.228. The longitudinal polar modes that screen most lie between 20 and 95 meV. One mean stands for them only roughly.", "Electrons, at Γ: the conductivity mass is 0.37, and α uses ⟨√m⟩² = 0.37. Summed over the polar modes, α is 2.34, and with a mean phonon of 51 meV the length √(ħ/2mω) is 14.3 Å. The polaron is bound by 123 meV, and its mass is 0.58.", "Holes, at the zone-boundary point k = (0.5, 0.5, 0): the conductivity mass is 1.5, and α uses ⟨√m⟩² = 1.7. Summed over the polar modes, α is 5.16, and with a mean phonon of 51 meV the length √(ħ/2mω) is 6.6 Å. The polaron is bound by 282 meV, and its mass is 12. With the band's anisotropy, the coupling is taken to add to the polaron's mass as α = 6.22 would in a round band. By direction and band, the masses run from about 0.83 to 6.4 or more, so one mass stands for them only roughly. The polaron's mass counts as no value, since at so strong a coupling it rises steeply with any error in α, and the carrier may trap itself.", "The remaining notes are on the crystal's structure and ground state.", "The crystal lies 6 meV per atom above another structure of this formula, one from the Materials Project in space group P4_2/ncm."]}, "run_times": {"this_property": ["r²SCAN DFPT Γ-point phonons, permittivity and Born charges with their ground state (7 atoms, 100 k-points, 240-point k-mesh for the field's response in a reduced basis): 5.1 min on 4 vCPUs (AMD EPYC).", "r²SCAN single point with band energies, 3 runs (7 atoms, 100 k-points): from 3 s (bands at 42 k-points) to 5 s (bands at 49 k-points) on 4 vCPUs (AMD EPYC), summing to 11 s.", "Together these used 21 vCPU-minutes."]}}